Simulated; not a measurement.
{"formula": "TeO2", "space_group": "P4_12_12", "property": "a dopant's or impurity's charge states, levels and formation energy", "of": {"defect": "interstitial B"}, "series": ["Guests between the atoms in TeO2 (P4_12_12)", "B between the atoms in different crystals"], "results": {"r²SCAN": {"method": {"name": "r²SCAN supercell at one k-point, searched from several starting structures in PBEsol, corrected for its size, and set against HSE06's band edges", "program": "VASP 6.6.1 for the supercells and the alignment of the band edges, and our DFT code for the host's permittivities, gap in HSE06 and competing phases, with our own scripts for the search, the relaxations and the size correction", "known_error": "As it's run here, against 10 measured levels of interstitials (all in Si or Ge), this method was 0.08 eV off on average, or 7% of the gap (18% at worst), where guessing mid-gap is 27% off. Any that it didn't find in the gap (2) count as at its edge. That passed our mark. The tests of the method as it's run here weren't blind: the calculation, and our rules for which values count, were refined after results on those cases had been seen, though nothing was fitted to them. Formation energies were checked only for 8 interstitial 3d metals in Si, and were 0.43 eV (16%) from measured ones on average, and mostly too low.", "formation_energies": "They are VASP's, and aren't shifted to our DFT code's, since no repeat in that code gave one. Only one of the host's elements is set by our DFT code's formation energy of the host. VASP's PAW files here are lighter, and on 247 binary compounds such files' formation energies differed from our DFT code's by 2% on average, but by up to 0.6 eV an ion in oxides."}, "values": {"stable_charges": null, "transition_levels": null, "formation_energy_with_fermi_level_at_valence_band_top_eV": null, "formation_energy_with_fermi_level_in_mid_gap_eV": null}}, "HSE06": {"method": {"name": "HSE06 supercell at one k-point, with the atoms relaxed from where r²SCAN left them after a search in PBEsol, and corrected for its size", "program": "Our DFT code, after the semilocal runs in VASP 6.6.1, with our own scripts for the search, the relaxations and the size correction", "known_error": "As it's run here, against 9 measured levels of interstitials (all in Si or Ge), this method was 0.13 eV off on average, or 12% of the gap (28% at worst), where guessing mid-gap is 26% off. Any that it didn't find in the gap (2) count as at its edge. That missed our pass mark, since it lacked over a fifth of the levels. It gave no value for 1 more. The tests of the method as it's run here weren't blind: the calculation, and our rules for which values count, were refined after results on those cases had been seen, though nothing was fitted to them."}, "values": {"stable_charges": null, "transition_levels": null}}, "DD-RSH-CAM": {"method": {"name": "DD-RSH-CAM supercell at one k-point, with the atoms relaxed from where r²SCAN left them after a search in PBEsol, and corrected for its size", "program": "Our DFT code, after the semilocal runs in VASP 6.6.1, with our own scripts for the search, the relaxations and the size correction", "known_error": "As it's run here, against 9 measured levels of interstitials (all in Si or Ge), this method was 0.23 eV off on average, or 20% of the gap (54% at worst), and mostly too high, where guessing mid-gap is 26% off. Any that it didn't find in the gap (2) count as at its edge. That missed our pass mark, since it lacked over a fifth of the levels. It gave no value for 1 more. The tests of the method as it's run here weren't blind: the calculation, and our rules for which values count, were refined after results on those cases had been seen, though nothing was fitted to them."}, "values": {"stable_charges": null, "transition_levels": null}}}, "agreement": "No functional gave this defect settled charges or levels, so there are none to compare.", "explaining_quantities": {"about": "These are for the first supercell, and the charges that came out stable, except those whose energy is only an estimate. Each functional relaxes from the last one's structure, and stops once it's predicted to gain under 8 meV more (16 in r²SCAN, after its first step), so distances may be a few hundredths of an Å off its own minimum, or still the last one's. One k-point can split bonds that should be equal, by as much as 6% for a soft centre in a narrow gap, and so a splitting of that size doesn't show a real distortion. A guest's move off its site may be false too. Orbitals are Kohn–Sham ones at the supercell's one k-point, which misses the band edges, and count from that functional's own valence-band top with no correction for the cell's charge, so they aren't transition levels. The nearest atoms needn't all be bonded.", "host_band_edges_on_r²SCAN's_structure_with_the_mean_potentials_aligned": {"r²SCAN": {"valence_band_top_eV": 0.0, "conduction_band_bottom_eV": 3.41}, "HSE06": {"valence_band_top_eV": -0.56, "conduction_band_bottom_eV": 3.61}}, "r²SCAN": {"moments_and_shares": "within VASP's atomic spheres", "by_charge": {"+3": {"is_settled": false, "nearest_atoms_Å": {"O": [1.36, 1.37, 1.42], "Te": [2.65]}, "largest_move_of_a_host_atom_Å": 0.78, "the_cell's_moment_μB": 0, "highest_filled_orbital": {"eV": 0.03, "percent_on_the_guest": 0}, "lowest_empty_orbital": {"eV": 3.24, "percent_on_the_guest": 0}}, "+1": {"is_settled": false, "nearest_atoms_Å": {"O": [1.4, 1.4, 1.44], "Te": [2.47]}, "largest_move_of_a_host_atom_Å": 1.2, "the_cell's_moment_μB": 0, "highest_filled_orbital": {"eV": 1.3, "percent_on_the_guest": 2}, "lowest_empty_orbital": {"eV": 3.2, "percent_on_the_guest": 0}}, "0": {"is_settled": false, "nearest_atoms_Å": {"O": [1.37, 1.38, 1.39], "Te": [2.78]}, "largest_move_of_a_host_atom_Å": 1.36, "the_cell's_moment_μB": 1, "moment_on_the_guest_μB": -0.01, "highest_filled_orbital": {"eV": 1.58, "percent_on_the_guest": 0}, "lowest_empty_orbital": {"eV": 2.77, "percent_on_the_guest": 0}}, "-2": {"is_settled": false, "nearest_atoms_Å": {"O": [1.35, 1.42], "Te": [2.36, 2.44]}, "largest_move_of_a_host_atom_Å": 1.1, "the_cell's_moment_μB": 1, "moment_on_the_guest_μB": 0.01, "highest_filled_orbital": {"eV": 1.71, "percent_on_the_guest": 2}, "lowest_empty_orbital": {"eV": 2.52, "percent_on_the_guest": 4}}}}, "HSE06": {"moments_and_shares": "Hirshfeld's and Voronoi's, in our DFT code", "by_charge": {"+3": {"is_settled": false, "nearest_atoms_Å": {"O": [1.35, 1.37, 1.41], "Te": [2.64]}, "largest_move_of_a_host_atom_Å": 0.78, "the_cell's_moment_μB": 0, "highest_filled_orbital": {"eV": 0.01, "percent_on_the_guest": 0}, "lowest_empty_orbital": {"eV": 4.07, "percent_on_the_guest": 0}}, "+1": {"is_settled": false, "nearest_atoms_Å": {"O": [1.39, 1.39, 1.43], "Te": [2.46]}, "largest_move_of_a_host_atom_Å": 1.21, "the_cell's_moment_μB": 0, "highest_filled_orbital": {"eV": 1.29, "percent_on_the_guest": 7}, "lowest_empty_orbital": {"eV": 4.02, "percent_on_the_guest": 1}}, "0": {"is_settled": false, "nearest_atoms_Å": {"O": [1.37, 1.37, 1.39], "Te": [2.78]}, "largest_move_of_a_host_atom_Å": 1.37, "the_cell's_moment_μB": 1, "moment_on_the_guest_μB": 0.02, "highest_filled_orbital": {"eV": 1.65, "percent_on_the_guest": 2}, "lowest_empty_orbital": {"eV": 3.52, "percent_on_the_guest": 2}}, "-2": {"is_settled": false, "nearest_atoms_Å": {"O": [1.35, 1.42], "Te": [2.34, 2.43]}, "largest_move_of_a_host_atom_Å": 1.1, "the_cell's_moment_μB": 1, "moment_on_the_guest_μB": 0.03, "highest_filled_orbital": {"eV": 1.78, "percent_on_the_guest": 5}, "lowest_empty_orbital": {"eV": 3.21, "percent_on_the_guest": 6}}}}}, "structure": {"host": {"relaxed_in": "r²SCAN", "relaxed_by": "our DFT code", "cell": {"a": 4.844, "c": 7.703}, "sites": [["Te", "4a", 0.0299, 0.0299, 0], ["O", "8b", 0.1388, 0.2619, 0.1841]], "starting_structure": "a measured one from the Crystallography Open Database"}, "defect_in_r²SCAN": {"supercell_vectors_Å": [[-9.689, 0.0, 0.0], [0.0, -9.689, 0.0], [-4.844, -4.844, 7.703]], "the_16_nearest_atoms_from_the_guest_by_charge_Å": {"+3, not settled": [["O", 0.44, -1.11, 0.67], ["O", 0.77, 1.13, 0.12], ["O", -1.15, -0.26, -0.78], ["Te", -0.04, -2.59, -0.56], ["O", 0.97, -1.81, -1.94], ["Te", -0.25, 2.88, -0.45], ["Te", 2.3, 0.24, 2.11], ["O", 0.75, 0.71, 2.99], ["O", -1.6, 1.94, 2.09], ["O", -0.93, 1.55, -2.77], ["Te", -2.47, 0.22, -2.2], ["Te", 2.42, 0.06, -2.32], ["Te", -2.9, 0.36, 1.65], ["O", 3.49, -0.48, -0.89], ["O", -3.39, 1.4, 0.15], ["O", 1.1, 3.27, -1.69]], "+1, not settled": [["O", 0.46, 0.39, -1.26], ["O", -0.26, 0.87, 1.06], ["O", 0.4, -1.35, 0.3], ["Te", -2.35, -0.43, -0.61], ["O", -2.46, 1.5, -0.99], ["Te", 0.84, 2.39, 1.74], ["Te", 1.17, 2.11, -2.0], ["Te", 0.85, -2.41, 1.83], ["O", 2.06, -0.77, 2.34], ["O", 2.51, 1.93, -0.66], ["Te", 3.48, 0.14, -0.17], ["O", -2.16, -1.08, -2.52], ["O", 0.28, 3.52, 0.31], ["Te", 1.13, -2.69, -2.09], ["O", -0.4, -1.83, 3.12], ["O", -2.88, -0.75, 2.14]], "0, not settled": [["O", 0.25, 0.36, -1.3], ["O", -0.23, 0.86, 1.05], ["O", 0.12, -1.37, 0.23], ["Te", -2.76, 0.31, 0.05], ["O", 1.93, -0.76, 2.15], ["O", 2.35, 1.83, -0.77], ["Te", 0.67, -2.44, 1.75], ["Te", 0.99, 2.06, -2.08], ["Te", 0.82, 2.53, 1.67], ["O", -2.44, 1.62, -1.41], ["Te", 3.37, 0.09, -0.29], ["O", 0.14, 3.51, 0.19], ["Te", 0.98, -2.68, -2.14], ["O", -0.53, -1.8, 3.04], ["O", -2.48, -1.18, -2.65], ["O", -3.03, -0.8, 2.24]], "-2, not settled": [["O", 0.24, 0.27, -1.3], ["O", 0.26, -1.32, 0.45], ["Te", 0.48, 1.73, 1.54], ["Te", -2.38, 0.36, 0.4], ["O", -1.3, 1.21, 2.18], ["O", 2.35, 1.72, -0.59], ["Te", 1.02, 2.09, -1.94], ["O", -2.33, 1.44, -1.28], ["O", -0.09, 3.1, 0.35], ["O", 1.94, -0.69, 2.46], ["Te", 0.74, -2.46, 1.97], ["Te", 1.01, -2.68, -1.77], ["Te", 3.45, 0.06, 0.04], ["O", 2.48, -1.27, -2.19], ["O", -2.39, -1.28, -2.48], ["O", -0.51, -1.81, 3.2]]}}}, "notes": {"on all the methods": ["Charges from +3 to −3 were calculated, in a supercell of 48 atoms whose images lie 9.7 Å apart. There, at one mean-value k-point, away from Γ, VASP relaxed 37 defect structures with PBEsol, and then, with r²SCAN, the best at each charge that the defect held. A relaxation stops, often at its first step in the second functional, once it is predicted to gain under 4 meV more in the first or 8 meV in the second (16 after its first step), and that gain is counted. One that runs out of steps may have up to 50 meV left. The size correction (after Kumagai and Oba) uses a static permittivity of 19 to 24 by axis.", "Only its likeliest places were calculated, so a lower one may have been missed.", "A guest that takes a host atom's site, and leaves that atom between the others, can count as this defect too, but the search often misses such forms. The values aren't compared with those of the two as separate defects, which may cost less.", "Every value leaves out spin–orbit coupling, which in r²SCAN narrows the host's gap by 0.09 eV (3%).", "The host was relaxed with its symmetry kept. On a coarser k-mesh that both codes took, VASP's gap with the supercell's PAW files differs from our DFT code's in HSE06 by +0.014 eV (+0.3%), and in DD-RSH-CAM by −0.061 eV (−1.2%). The conduction-band bottom is set by our DFT code's gap, so depths below it from VASP's cells would change by as much against VASP's own.", "DD-RSH-CAM's share of exact exchange comes from the electronic permittivity in r²SCAN, and wasn't made self-consistent. Fitted to the screening in the random-phase approximation on r²SCAN's bands, its inverse range is 1.34 Å⁻¹.", "The search can miss a lower structure. In the quickest 59 settled defects of a random sample, twelve further random starting structures at each charge that they held lowered the least energy at some Fermi level by over 0.1 eV in 8, in r²SCAN's first supercell, and by up to 1.3 eV (26% of that gap). This record's search had no such random structures.", "To scale any error here, 0.1 eV is 2.4% of this crystal's gap in HSE06. The tests and other runs of ours that the methods' notes cite mostly used earlier builds of the programs."], "on r²SCAN": ["The band edges are HSE06's, by our DFT code, 4.2 eV apart, with the top placed by VASP. Aligned by the mean electrostatic potential, HSE06's valence-band top lies 0.56 eV below r²SCAN's, and its conduction-band bottom 0.20 eV above r²SCAN's, whose gap is 3.41 eV with the supercell's settings. Unless it is said below, a deep level stays put while those edges move, so its depth changes by that edge's shift.", "The defect's levels aren't settled, since at a charge of −3 a rearrangement reached the far half of the cell. Started from the same rearrangement, the perfect supercell gains nothing that matters in PBEsol, so the rearrangement is the defect's own, and reaches too far for this cell.", "The study goes on without counting those runs of the defect, so none of the numbers below is settled. That leaves no calculated state at a charge of −3, though one there may be stable. It may lie far lower, so any formation energy below may be far too high, and any charge beyond those that were calculated is a guess. As the Fermi level rises through the gap, the defect's charge goes from +3 to +1, then 0, then −2. (+3/+1) lies 2.28 eV above the valence-band top and 1.88 eV below the conduction-band bottom. It takes more than one electron at once (negative U), and there the charge +2 lies 0.19 eV higher. (+1/0) lies 2.48 eV above the valence-band top and 1.69 eV below the conduction-band bottom. (0/−2) lies 4.07 eV above the valence-band top and 0.09 eV below the conduction-band bottom. It takes more than one electron at once (negative U), and there the charge −1 lies 0.90 eV higher.", "At a charge of +3, it has 3 O at 1.36 to 1.42 Å, and one O atom has moved 0.8 Å towards it. At a charge of +1, it has 3 O at 1.40 to 1.44 Å, and one Te atom has moved 1.2 Å away from it. At a charge of 0, with one unpaired electron and 62% of the atoms' spin on one Te, it has 3 O at 1.38 Å, and one Te atom has moved 1.4 Å away from it. At a charge of −2, with one unpaired electron and 44% of the atoms' spin on one Te, it has 2 O at 1.35 to 1.42 Å, and 2 Te atoms have moved 0.9 to 1.1 Å off their sites.", "Formation energy, not settled: 2.48 eV with the Fermi level in mid-gap (−3.77 eV at the valence-band top and 3.08 eV at the conduction-band bottom), under the conditions of growth that favour the defect most, with a chemical potential, counted from the element at 0 K, of −3.97 eV for B, in equilibrium with elemental Te and solid B₂O₃ from the Materials Project. Where the energy is below zero, the defect would form until it had moved the Fermi level.", "At a charge of +1 the defect can capture a hole from the valence-band top, which frees 2.09 eV. Its luminescence isn't settled, since its levels aren't, so these numbers are only for information. The atoms then move, by 3.2 amu^½ Å in mass-weighted distance, and give 0.92 eV to phonons, so the emission peaks at 1.17 eV. Of that relaxation, 0.32 eV is the correction for the cell's size, mostly for the ions' polarisation beyond it. The motion and its forces are only those within the cell. By the forces that set off that motion, the phonons' mean energy is 63 meV, and so the Huang–Rhys factor is 15. That makes the band 0.57 eV wide at half its height in the cold, and 0.62 eV at 300 K. The two states' parabolas cross 0.37 eV up, which is the classical barrier to capture without light. Any error in HSE06's gap passes into these energies. This capture is at the level (+2/+1), 2.09 eV above the valence-band top and 2.08 eV below the conduction-band bottom. That isn't among the levels above, since the state at a charge of +2 misses being stable by 0.19 eV where it comes nearest. In that state, with one unpaired electron and 58% of the atoms' spin on one Te, it has 3 O at 1.36 to 1.40 Å, and one Te atom has moved 1.3 Å away from it.", "At a charge of +1, −1 and −3 at least one starting structure didn't settle, or moved atoms too far out for this cell, and is left out. That near the conduction-band bottom, and at so high a charge, (0/−2) may not lie in the gap at all, given the error of the correction for the cell's size.", "These further numbers aren't settled. A state at a charge of −3 isn't counted, since a rearrangement reached the far half of the cell. If it is counted, then by r²SCAN's own states, at +3, +2, +1, 0, −1, −2 and −3, (0/−3) lies 0.79 eV below the conduction-band bottom.", "The chemical potentials rest on energies at 0 K in r²SCAN, by our DFT code, of the elements, the host and any competing phases, each relaxed within its symmetry and searched for lower magnetic states in small cells. Those phases were picked from lists of known and predicted crystals by earlier calculations and learned potentials' estimates, so one may have been missed. Unmeasured cells that seem to be only the host with a little of the guest weren't counted.", "Only the nearest neighbours are listed, so longer bonds may be left out."], "on HSE06": ["The defect's levels aren't settled, since at a charge of −3 a rearrangement reached the far half of the cell. Started from the same rearrangement, the perfect supercell gains nothing that matters in PBEsol, so the rearrangement is the defect's own, and reaches too far for this cell. The study goes on without counting those runs of the defect, so none of the numbers below is settled. That leaves no calculated state at a charge of −3, though one there may be stable. It may lie far lower, so any formation energy below may be far too high, and any charge beyond those that were calculated is a guess.", "Our DFT code then relaxed the perfect cell and seven of the defect's structures in HSE06, on the same lattice. The perfect cell's atoms moved by up to 0.02 Å, which gained 0.09 eV, and the defect's structures were given the same moves beforehand. The valence-band top and the gap of 4.20 eV are HSE06's by our DFT code for the crystal's own cell, whose atoms were relaxed likewise, but on a k-mesh and with its symmetry kept. That widened the gap by 0.03 eV.", "At each structure's end our DFT code searched for a lower electronic state, with the net spin free. The atoms were held in that search, so it can miss a state that is lower only once they have moved. For the states that count it found none more than 0.03 eV lower.", "As the Fermi level rises through the gap, the defect's charge goes from +3 to +1, then 0, then −2. (+3/+1) lies 2.21 eV above the valence-band top and 1.99 eV below the conduction-band bottom. It takes more than one electron at once (negative U), and there the charge +2 lies 0.29 eV higher. (+1/0) lies 2.49 eV above the valence-band top and 1.71 eV below the conduction-band bottom. (0/−2) lies 4.04 eV above the valence-band top and 0.16 eV below the conduction-band bottom. It takes more than one electron at once (negative U), and there the charge −1 lies 0.89 eV higher.", "Counting from the valence-band top, the study from r²SCAN's energies, in HSE06's gap of 4.17 eV on r²SCAN's structure, has (+3/+1) at 2.28 eV; (+1/0) at 2.48 eV; (0/−2) at 4.07 eV.", "At a charge of +3, it has 3 O at 1.35 to 1.41 Å, and one O atom has moved 0.8 Å towards it. At a charge of +1, it has 3 O at 1.39 to 1.43 Å, and one Te atom has moved 1.2 Å away from it. At a charge of 0, with one unpaired electron and 64% of the atoms' spin on one Te, it has 3 O at 1.37 to 1.39 Å, and one Te atom has moved 1.4 Å away from it. At a charge of −2, with one unpaired electron and 48% of the atoms' spin on one Te, it has 2 O at 1.35 to 1.42 Å, and 2 Te atoms have moved 0.9 to 1.1 Å off their sites.", "The defect's own relaxation in HSE06 gained 0.04 eV at +3, 0.02 eV at +2, 0.02 eV at +1, 0.01 eV at 0, 0.04 eV at −1 and 0.04 eV at −2.", "At a charge of +2 the defect can capture an electron from the conduction-band bottom, which frees 2.28 eV. Its luminescence isn't settled, since its levels aren't, so these numbers are only for information. The atoms then move, by 3.2 amu^½ Å in mass-weighted distance, and give 0.83 eV to phonons, so the emission peaks at 1.45 eV. Of that relaxation, 0.24 eV is the correction for the cell's size, mostly for the ions' polarisation beyond it. The motion and its forces are only those within the cell. By the forces that set off that motion, the phonons' mean energy is 61 meV, and so the Huang–Rhys factor is 14. That makes the band 0.53 eV wide at half its height in the cold, and 0.58 eV at 300 K. The two states' parabolas cross 0.63 eV up, which is the classical barrier to capture without light. Any error in HSE06's gap passes into these energies. This capture is at the level (+2/+1), 1.91 eV above the valence-band top and 2.28 eV below the conduction-band bottom. That isn't among the levels above, since the state at a charge of +2 misses being stable by 0.29 eV where it comes nearest. In that state, with one unpaired electron and 58% of the atoms' spin on one Te, it has 3 O at 1.36 to 1.40 Å, and one Te atom has moved 1.3 Å away from it.", "At a charge of +1, −1 and −3 at least one starting structure didn't settle, or moved atoms too far out for this cell, and is left out. That near the conduction-band bottom, and at so high a charge, (0/−2) may not lie in the gap at all, given the error of the correction for the cell's size.", "These further numbers aren't settled. A state at a charge of −3 isn't counted, since a rearrangement reached the far half of the cell before the hybrid's own relaxation. If it is counted, then by HSE06's own states, at +3, +2, +1, 0, −1, −2 and −3, (0/−3) lies 0.93 eV below the conduction-band bottom.", "Only the nearest neighbours are listed, so longer bonds may be left out."], "on DD-RSH-CAM": ["The defect's levels aren't settled, since at a charge of −3 a rearrangement reached the far half of the cell. Started from the same rearrangement, the perfect supercell gains nothing that matters in PBEsol, so the rearrangement is the defect's own, and reaches too far for this cell. The study goes on without counting those runs of the defect, so none of the numbers below is settled. That leaves no calculated state at a charge of −3, though one there may be stable. It may lie far lower, so any formation energy below may be far too high, and any charge beyond those that were calculated is a guess.", "Our DFT code then relaxed the perfect cell and seven of the defect's structures in DD-RSH-CAM, on the same lattice. The perfect cell's atoms moved by up to 0.05 Å, which gained 0.74 eV, and the defect's structures were given the same moves beforehand. The valence-band top and the gap of 4.97 eV are DD-RSH-CAM's by our DFT code for the crystal's own cell, whose atoms were relaxed likewise, but on a k-mesh and with its symmetry kept. That widened the gap by 0.08 eV. DD-RSH-CAM's share of exact exchange falls from 100% at short range to 20% at long range, which is the inverse of the crystal's electronic permittivity, and is half way between at 0.4 Å.", "At each structure's end our DFT code searched for a lower electronic state, with the net spin free. The atoms were held in that search, so it can miss a state that is lower only once they have moved. For the states that count it found none more than 0.03 eV lower.", "Its levels in DD-RSH-CAM aren't settled, since not every run finished soundly.", "Counting from the valence-band top, the study from r²SCAN's energies, in HSE06's gap of 4.2 eV, has (+3/+1) at 2.28 eV; (+1/0) at 2.48 eV; (0/−2) at 4.07 eV. That puts (+3/+1) 1.88 eV, (+1/0) 1.69 eV and (0/−2) 0.09 eV below HSE06's conduction-band bottom.", "These further numbers aren't settled. A state at a charge of −3 isn't counted, since a rearrangement reached the far half of the cell before the hybrid's own relaxation. A state at a charge of −2 isn't counted, since in the hybrid even the atoms far from the defect moved a long way. If they are counted, then by DD-RSH-CAM's own states, at +3, +2, +1, 0, −1, −2 and −3, (+3/+1) lies 2.33 eV below the conduction-band bottom, (+1/0) lies 2.11 eV below the conduction-band bottom, (0/−3) lies 1.32 eV below the conduction-band bottom and the uncounted state at a charge of −2 misses being stable by 1.86 eV."]}, "run_times": ["HSE06 single point, with a search for lower states, in our DFT code, 2 runs (48 to 49 atoms): 107 to 433 s each on 8 vCPUs (Intel Xeon).", "HSE06 relaxation, with a search for lower states, in our DFT code, 8 runs (48 to 49 atoms): 136 to 589 s each on 8 vCPUs (AMD EPYC, Intel Xeon).", "HSE06 band edges of the host in our DFT code (12 atoms): 13 s on 16 vCPUs (AMD EPYC).", "HSE06 relaxation of the host's own cell in our DFT code (12 atoms): 64 s on 8 vCPUs (Intel Xeon).", "HSE06 band edges of the host in our DFT code (12 atoms): 73 s on 8 vCPUs (Intel Xeon).", "DD-RSH-CAM single point, with a search for lower states, in our DFT code (48 atoms): 391 s on 8 vCPUs (Intel Xeon).", "DD-RSH-CAM relaxation, with a search for lower states, in our DFT code, 8 runs (48 to 49 atoms): 320 to 1,792 s each on 8 vCPUs (AMD EPYC, Intel Xeon).", "DD-RSH-CAM band edges of the host in our DFT code (12 atoms): 32 s on 16 vCPUs (AMD EPYC).", "DD-RSH-CAM relaxation of the host's own cell in our DFT code (12 atoms): 380 s on 8 vCPUs (Intel Xeon).", "DD-RSH-CAM band edges of the host in our DFT code (12 atoms): 66 s on 8 vCPUs (AMD EPYC)."]}